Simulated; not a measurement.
{"formula": "CaH2P4O12", "space_group": "P2_1/c", "property": "spin–orbit splittings at the band edges", "method": {"name": "r²SCAN with spin–orbit coupling", "program": "dft", "known_error": "In our tests on 11 semiconductors with no atom heavier than tellurium, r²SCAN's split-off energies were typically 5% under the measured ones (in Carrier and Wei, arXiv:cond-mat/0403409), while its gaps are usually too narrow, and its spin splittings have had only one test against measurement (Sakano et al., arXiv:1205.3005)."}, "notes": ["The bands, and so the gap, were made self-consistent with spin–orbit coupling, with no atom moved.", "The crystal has an inversion, which with time reversal keeps every level twofold, so no band's spins are split.", "Coordinates of k are in the reciprocal axes of the conventional cell.", "The remaining notes are on the crystal's structure and ground state.", "The gap in r²SCAN is typically 20 to 30% too narrow, by our tests."], "values": {"r²SCAN_gap_without_the_coupling_eV": 6.6, "r²SCAN_gap_with_the_coupling_eV": 6.6, "valence_top_at": "near k = (0, 0, 0.17)", "conduction_bottom_at": "Γ", "valence_spin_splitting_meV": 0, "valence_spin_splitting_coefficient_α_eV_Å": 0, "conduction_spin_splitting_meV": 0, "conduction_spin_splitting_coefficient_α_eV_Å": 0}, "structure": {"cell": {"a": 5.71, "b": 9.687, "c": 8.859, "beta": 92.49}, "sites": [["Ca", "2a", 0, 0, 0], ["H", "4e", 0.1937, 0.0434, 0.331], ["P", "4e", 0.288, 0.7126, 0.8022], ["P", "4e", 0.3862, 0.2222, 0.4382], ["O", "4e", 0.1385, 0.6931, 0.3858], ["O", "4e", 0.1776, 0.1286, 0.396], ["O", "4e", 0.1883, 0.5859, 0.7274], ["O", "4e", 0.3276, 0.1314, 0.9565], ["O", "4e", 0.4217, 0.6949, 0.1824], ["O", "4e", 0.4998, 0.6549, 0.9121]], "relaxed_in": "r²SCAN", "starting_structure": "a measured one from the Crystallography Open Database"}, "ground_state": {"method": "r²SCAN", "program": "dft", "energy_above_hull_meV_per_atom": 0, "magnetic_order": "none"}, "notes_on_the_results": {"notes": ["Without the coupling, neither edge is a threefold level that lies clear of the other bands, so no split-off energy is given."]}, "run_times": {"this_property": ["r²SCAN+SOC single point with band energies (38 atoms, 24 k-points, with a search for the band edges over many further k-points): 36 s on 16 vCPUs (AMD EPYC)."]}}